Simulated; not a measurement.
{"formula": "Ce5SmN6", "space_group": "C2/m", "property": "magnetic ground state among collinear orders", "method": {"name": "r²SCAN", "program": "our DFT code", "known_error": "On compounds of Ce, Yb and the actinides in our tests, it told rightly whether a magnet has a net moment or is an antiferromagnet in 29 of 41, and gave moments to 30 of 43 that have no magnetic order. Its competing phases and elements may have used any of our builds. Put on one zero, their energies agreed within 0.13 meV per atom in nine of ten, but about one magnetic run in fifty ended in another state."}, "notes": ["The moments are spins alone, and a site's is that within a sphere whose radius is about 0.4 of its atom's shortest bond.", "A label such as Ce1 counts that element's sites, in the structure's order.", "The polarisation is averaged over about 0.1 eV.", "Sm is calculated as trivalent, with its 4f electrons held in the core, so their moment and levels are left out. Its PAW file is pslibrary's, regenerated with an added f projector that was set by agreement with VASP.", "r²SCAN leaves the 4f electron of trivalent Ce at the Fermi level, which can make an insulator a metal. A partly filled 4f shell has several states in r²SCAN, and a calculation can end in one that is up to 0.1 eV per atom above the lowest.", "r²SCAN can give a metal moments that are too large, or that the real one lacks, and can choose the wrong order.", "The moment on Ce is the spin alone, without the orbital moment, which opposes the spin and is usually larger."], "caution": "Some of these results are doubtful; see the notes after them.", "values": {"magnetic_order_without_the_4f_moments_of_Sm": "ferromagnetic", "kind_of_order_is_decided_in_this_method": false, "net_moment_without_the_4f_moments_of_Sm_μB_per_formula_unit": 3.28, "magnetisation_without_the_4f_moments_of_Sm_T": 0.2, "site_moments_without_the_4f_moments_of_Sm_μB": {"Ce1": 0.56, "Ce2": 0.56, "Ce3": 0.58, "N1": -0.04, "N2": -0.04}, "spin_polarisation_at_fermi_level_percent_without_the_4f_moments_of_Sm": 70, "list_of_orders": [{"order": "parallel spins", "energy_meV_per_magnetic_atom": 0}, {"order": "spins opposed in none of the Ce2–Ce2 pairs at 3.59 Å, none of the Ce3–Ce3 pairs at 3.59 Å, half of the Ce2–Ce3 pairs at 3.59 Å, half at 5.07 Å and half of the Ce1–Ce3 pairs at 5.07 Å", "energy_meV_per_magnetic_atom": 1.9}, {"order": "spins opposed in 2/3 of the Ce2–Ce2 pairs at 3.59 Å, 1/3 of the Ce3–Ce3 pairs at 3.59 Å, 1/4 of the Ce2–Ce3 pairs at 3.59 Å, half at 5.07 Å and half of the Ce1–Ce3 pairs at 5.07 Å", "energy_meV_per_magnetic_atom": 2.8}, {"order": "spins opposed in 2/3 of the Ce2–Ce2 pairs at 3.59 Å, 2/3 of the Ce3–Ce3 pairs at 3.59 Å, 1/4 of the Ce2–Ce3 pairs at 3.59 Å, all at 5.07 Å and all of the Ce1–Ce3 pairs at 5.07 Å", "energy_meV_per_magnetic_atom": 8.0}]}, "structure": {"cell": {"a": 6.213, "b": 10.756, "c": 6.212, "beta": 109.48}, "sites": [["Ce", "2a", 0, 0, 0], ["Ce", "4g", 0, 0.3336, 0], ["Ce", "4h", 0, 0.1667, 0.5], ["Sm", "2d", 0, 0.5, 0.5], ["N", "4i", 0.2486, 0, 0.7521], ["N", "8j", 0.2483, 0.1678, 0.2486]], "relaxed_in": "r²SCAN", "starting_structure": "a calculated one from the Alexandria database"}, "ground_state": {"method": "r²SCAN", "program": "our DFT code", "energy_above_hull_meV_per_atom": 1}, "notes_on_the_results": {"notes": ["By their coarse meshes of k-points, the list's energies can be several meV off.", "The magnetic order is undecided, since the lowest states are too close to rank with confidence. One of them has opposed spins and no net moment, and the values are for another. The pairs that N bridges at over 140° are Ce–N–Ce at 5.07 Å (179°).", "This is the lowest state found from 28 collinear starts. The list's distances and energies, per Ce, are from rougher runs with fewer k-points, on the structure relaxed from parallel spins. With the two compared states relaxed and with the full k-points, the best other state lies 0.6 meV per Ce higher. The list leaves out further states, from +5.8 up."]}}